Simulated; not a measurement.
{"formula": "LaPdBi", "space_group": "F-43m", "property": "point defect", "of": {"defect": "La vacancy"}, "method": {"name": "HSE06 supercell at one k-point, with the atoms held where r²SCAN+rVV10 left them after a search in PBEsol, and corrected for its size", "program": "VASP 6.6.1, with our DFT code for the band gap and the permittivities, our DFT code for the step to the valence-band top, and pydefect 0.10.1 for the correction", "known_error": "This sort of defect wasn't checked systematically, but donors' levels deeper than 0.1 eV were 0.3 eV from measured ones on average, and anion vacancies' 0.5 eV. Any check of this hybrid's levels against measurement, here or in the notes, used r²SCAN's step from the supercell's highest filled level to the valence-band top. None was repeated with the hybrid's own step, which is used here. That step is calculated in our DFT code, and is taken to be the same in VASP."}, "notes": ["Charges from +3 to −3 were calculated, in a supercell of 48 atoms whose images lie 11.9 Å apart. There, at one mean-value k-point, away from Γ, VASP relaxed 19 defect structures with PBEsol, and then, with r²SCAN+rVV10, the best at each charge that the defect held. A relaxation stops, often at its first step in the second functional, once it is predicted to gain under 4 meV more in the first or 8 meV in the second, and that gain is counted. One that runs out of steps may have up to 50 meV left. The size correction (after Kumagai and Oba) uses a static permittivity of 21.", "A shallow level's depth isn't the hybrid's own, since the model takes its mass and permittivity from the study in r²SCAN.", "The remaining notes are on the crystal's structure and ground state.", "The ground state's two gaps alone don't show whether spin–orbit coupling has inverted the bands.", "Without spin–orbit coupling, the gap in r²SCAN+rVV10 of a compound of Pb, Bi or Po can be far wider than the real one, as it is in PbTe and Bi₂Te₃.", "With spin–orbit coupling a gap in r²SCAN+rVV10 is usually too narrow, unless the bands are inverted, so it needn't be nearer the real one than the gap without."], "values": {"host_band_gap_eV": 0.48, "stable_charges": [0, -1, -2, -3], "transition_levels": [{"charges": "0/-1", "above_valence_band_eV": 0.0, "below_conduction_band_eV": 0.48, "kind": "shallow acceptor"}, {"charges": "-1/-2", "above_valence_band_eV": 0.04, "below_conduction_band_eV": 0.44, "kind": "shallow acceptor"}, {"charges": "-2/-3", "above_valence_band_eV": 0.08, "below_conduction_band_eV": 0.4, "kind": "shallow acceptor"}]}, "structure": {"cell": {"a": 6.888}, "sites": [["La", "4a", 0, 0, 0], ["Pd", "4c", 0.25, 0.25, 0.25], ["Bi", "4b", 0.5, 0.5, 0.5]], "relaxed_in": "r²SCAN+rVV10", "starting_structure": "a calculated one from the Materials Project"}, "ground_state": {"method": "r²SCAN+rVV10", "program": "our DFT code", "energy_above_hull_meV_per_atom": 0, "magnetic_order": "none"}, "notes_on_the_results": {"notes": ["VASP then ran HSE06 on four of the defect's structures and on the perfect cell, with the atoms held. Those are the states that were stable in r²SCAN or might become so, and the hybrid hasn't tested any other charge. The valence-band top is the perfect cell's highest level, moved by HSE06's own step from its k-point to the true top, and the gap of 0.5 eV is HSE06's by our DFT code. These values leave out spin–orbit coupling, which narrows the ground state's gap by 0.19 eV. The step from the perfect cell's highest filled level to the valence-band top is 0.55 eV, by two HSE06 runs in our DFT code on r²SCAN+rVV10's structures: the perfect supercell at its one k-point, and the crystal's own cell on a k-mesh. Having only one k-point shifts that level, usually downwards through the exact exchange, and counting the step from it cancels that error.", "As the Fermi level rises through the gap, the defect's charge goes from 0 to −1, then −2, then −3. (0/−1) is shallow: no deeper state of its hole was found, and a hydrogen-like model with a calculated band mass of 0.29 free-electron masses binds it by under 0.01 eV. (−1/−2) is shallow: no deeper state of its hole was found, and a hydrogen-like model with a calculated band mass of 0.29 free-electron masses binds it by roughly 0.035 eV. (−2/−3) is shallow: no deeper state of its hole was found, and a hydrogen-like model with a calculated band mass of 0.29 free-electron masses binds it by roughly 0.078 eV. No positive state was found to be stable in the gap.", "Counting from the valence-band top, the study from r²SCAN+rVV10's energies, in the same gap, has (0/−1) shallow, under 0.01 eV from the valence-band top by a hydrogen-like model; (−1/−2) shallow, about 0.035 eV from the valence-band top by a hydrogen-like model; (−2/−3) shallow, about 0.078 eV from the valence-band top by a hydrogen-like model.", "At a charge of −3, its 4 nearest Pd (at first 2.98 Å away) move about 0.1 Å outwards, and its 6 nearest Bi (at first 3.44 Å away) move about 0.1 Å inwards.", "Much of the conduction-band bottom lies on La, whose 4f levels r²SCAN+rVV10 misplaces, so the defect's levels are less sure than usual. This method can miss carriers that trap themselves on low-spin Co in its oxides, so it may miss one on Pd here, and a shallow level may in truth be deep."]}, "run_times": {"this_property": ["Our DFT code, r²SCAN single point, 2 runs (3 atoms): 5 s (5×5×5 k-mesh) and 5 s (8×8×8 k-mesh) on 4 vCPUs (AMD EPYC).", "Our DFT code, r²SCAN single point with band energies, 2 runs (3 atoms, 7×7×7 k-mesh): 4 s (bands at 8 k-points) and 7 s (bands at 69 k-points) on 4 vCPUs (AMD EPYC).", "Our DFT code, HSE06 single point with band energies (3 atoms, 6×6×6 k-mesh, bands at 1 k-point): 10 s on 16 vCPUs (AMD EPYC).", "Our DFT code, r²SCAN single point with band energies (3 atoms, 6×6×6 k-mesh, bands at 4 k-points): 3 s on 4 vCPUs (Intel Xeon).", "Our DFT code, r²SCAN DFPT Γ-point phonons, permittivity and Born charges with their ground state (3 atoms, 8×8×8 k-mesh, 12×12×12 k-mesh for the density and further k-points of its own for the field's response): 52 s on 4 vCPUs (Intel Xeon).", "pydefect, finite-size charge corrections, 27 runs: 2 to 3 s each on 4 vCPUs, summing to 61 s.", "Our DFT code, HSE06 single point of the perfect supercell for the step to the valence-band top (48 atoms, 1 k-point): 57 s on 16 vCPUs (Intel Xeon).", "Our DFT code, HSE06 single point with band edges for the step to the valence-band top (3 atoms, 343 k-points): 45 s on 16 vCPUs (Intel Xeon).", "Its runs, timed or not, include those on the perfect crystal, and the semilocal search for the defect's structures."]}}